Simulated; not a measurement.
{"what": "The least recoil energy that knocks MoO off a surface, as in sputtering and in the ion step of plasma atomic layer etching", "surface": "Mo(110), with half a layer of O in threefold hollows (2×1)", "kick": "It's given to the group MoO, led by its Mo, with ligands that it shared with its neighbours, along the outward normal. All its atoms get the same velocity, whereas a real collision usually hits one. Of a recoil of the Mo alone, only 86% would be the motion of the group as a whole, so its threshold could be quite different.", "series": "Other records change the material, its ending, the modifier, its coverage, the kicked atoms or the angle.", "method": "Born–Oppenheimer molecular dynamics in plane-wave PAW DFT, with r²SCAN in VASP, a cutoff of 400 eV and no dipole correction. It has a shifted 2×2 mesh, Gaussian smearing of 0.2 eV, whose free energy it follows, and the PAW files Mo and O.", "search": "The kicked atoms are given one common velocity, and the rest start still, at 0 K. Velocity Verlet moves them on VASP's forces, with no thermostat and a time step that keeps each move under about 0.1 Å. As bonds stretch, the electrons are solved again from spin-polarised starts, and a lower state is taken. A trial near the threshold then goes back to about where that state became the lower. The energy that it still gains is added to the outward motion of the kicked atoms and their ligands. A trial ends once the leading atom has turned back, or has come clear, with whatever it carries, by 2.5 Å more than the covalent radii's sum and at least 4 Å, or by 0.8 Å less once it's over the whole slab and pulled by under 0.2 eV/Å. One that does neither in 1.6 ps or 700 steps, or that nears the slab's next image, counts as not leaving. One that is clear counts as leaving if it has energy to spare. That is its kinetic energy along the normal, less the binding that remains and the numerical drift of the total energy, of which a hot molecule, or one with atoms that weren't kicked, is charged only its rise's share. The binding comes from the slab and the fragment calculated apart, each neutral and as it stands. Kicks are tried until one that takes it off and one that doesn't lie within 6%. That assumes that a stronger kick never does less, which can fail where the atom runs into others or can take them with it. Where that seemed likely, a weaker kick was tried too.", "limits": "This is one site and one direction, and counts only the first flight. What leaves is taken to be neutral, and the electrons stay in their lowest state that was found. Their total spin is free to change, which a real flight may be too quick for, and would then cost more. There are no vibrations, which would spread the threshold, and no spin–orbit coupling, which would lower it for a heavy open-shell atom. It isn't the ion energy at which sputtering begins, since an ion passes on only part of its energy, and that has to be turned outwards.", "check_against_measurements": "Three thresholds in r²SCAN were checked against electron-beam damage. A threshold's largest part is the energy to free an atom, which was checked by 24 elements' cohesive energies, without zero-point or spin–orbit terms. In r²SCAN those are a mean of 0.36 eV (6%) off, and the differences between elements 0.51 eV (25%), of which 94% have the right sign. The three thresholds meet the marks that were set beforehand, but those differences miss theirs, of 20%, so a comparison between elemental solids is rough. Mo's own cohesive energy is 5.70 eV, 16.5% under the measured one (Kittel, 2005). Its bonds to other elements weren't checked.", "slab": "Mo₆₄O₈, over 112 Å². The slab was cut from the bulk crystal, with 4 atomic layers. The lowest 2 are held at the bulk's places. The pattern of O is borrowed from W(110). Its lattice is r²SCAN+rVV10's, from our DFT code. Its free atoms were relaxed in r²SCAN in VASP, to a largest force of 0.04 eV/Å.", "threshold_in_r²SCAN": {"eV": 12.3, "between_eV": [12.01, 12.67], "found": "where the spare energy vanishes, by interpolation", "the_Mo_leaves_just_above_it_as": "Mo"}, "the_kicked_atoms": {"about": "In r²SCAN, before the kick. Bonds are judged by distance, up to 1.25 times the covalent radii's sum, but none is counted between a compound's cations, and only one for an H on a non-metal. Bader's charges scatter by about 0.1 e between like atoms.", "kicked_mass_Da": 111.9, "depth_of_the_Mo_under_the_highest_atom_Å": 1.12, "bonds_to_the_rest_Å": {"Mo–Mo": [2.56, 2.71, 2.72, 2.72, 2.78, 2.89, 3.13, 3.15, 3.16, 3.19], "Mo–O": [2.08], "O–Mo": [2.03, 2.08]}, "bonds_within_the_group_Å": {"Mo–O": [2.04]}, "in_the_way": "Going straight, a kicked Mo would pass 1.75 Å from O 64. They're 2.08 Å apart at rest, and their covalent radii sum to 2.20. So it probably has to squeeze past, and the threshold may not be a measure of its bonds alone.", "Bader_charges_e": {"the_kicked_Mo": 0.55, "the_whole_group": -0.44, "mean_of_the_atoms_that_hold_it": {"Mo": 0.27, "O": -0.99}}}, "frozen_removal_energy": {"about": "The energy to take the kicked atoms far away with every atom frozen, theirs and the slab's, as single points on the r²SCAN structure. The slab and the free atoms are each neutral, and each the lowest that a few starting spins led to. The other methods start from r²SCAN's electronic states, and only rVV10 has long-range dispersion. Nothing relaxes, so it's more than a desorption energy.", "eV": {"r²SCAN": 11.48, "r²SCAN+rVV10": 11.97, "PBEsol": 12.71, "RPBE": 10.1}, "the_methods": "agree that it costs energy", "spread_eV": 2.61, "spread_%_of_r²SCAN's": 22.7, "moments_in_r²SCAN_μB": {"free MoO": 4, "the slab that is left": 0.0}}, "trials_in_r²SCAN": [{"kick_eV": 10.21, "outcome": "the Mo turned back", "after_fs": 203, "steps_calculated": 72, "highest_rise_of_the_group's_centre_Å": 3.09, "gained_by_changes_of_spin_state_eV": 0.01, "drift_of_the_total_energy_%_of_the_kick": 0.3}, {"kick_eV": 11.38, "outcome": "the Mo turned back", "after_fs": 235, "steps_calculated": 84, "highest_rise_of_the_group's_centre_Å": 3.43, "gained_by_changes_of_spin_state_eV": 0.01, "drift_of_the_total_energy_%_of_the_kick": 0.3}, {"kick_eV": 12.01, "outcome": "Mo comes clear, but would fall back", "kicked_atoms_that_the_Mo_left_behind": ["O"], "after_fs": 286, "steps_calculated": 104, "highest_rise_of_the_group's_centre_Å": 4.0, "kinetic_energy_along_the_normal_eV": 0.03, "binding_that_remains_eV": 0.18, "spare_eV": -0.21, "gained_by_changes_of_spin_state_eV": 0.01, "drift_of_the_total_energy_%_of_the_kick": 0.5}, {"kick_eV": 12.67, "outcome": "Mo leaves", "kicked_atoms_that_the_Mo_left_behind": ["O"], "after_fs": 225, "steps_calculated": 85, "highest_rise_of_the_group's_centre_Å": 4.23, "kinetic_energy_along_the_normal_eV": 0.4, "binding_that_remains_eV": 0.15, "spare_eV": 0.25, "gained_by_changes_of_spin_state_eV": 0.01, "drift_of_the_total_energy_%_of_the_kick": 0.1}, {"kick_eV": 13.37, "outcome": "Mo leaves", "kicked_atoms_that_the_Mo_left_behind": ["O"], "after_fs": 239, "steps_calculated": 92, "highest_rise_of_the_group's_centre_Å": 4.49, "kinetic_energy_along_the_normal_eV": 0.37, "binding_that_remains_eV": 0.14, "spare_eV": 0.19, "gained_by_changes_of_spin_state_eV": 0.01, "drift_of_the_total_energy_%_of_the_kick": 0.3}, {"kick_eV": 14.11, "outcome": "Mo leaves", "kicked_atoms_that_the_Mo_left_behind": ["O"], "after_fs": 227, "steps_calculated": 90, "highest_rise_of_the_group's_centre_Å": 4.97, "kinetic_energy_along_the_normal_eV": 0.96, "binding_that_remains_eV": 0.14, "spare_eV": 0.79, "gained_by_changes_of_spin_state_eV": 0.01, "drift_of_the_total_energy_%_of_the_kick": 0.2}, {"kick_eV": 16.37, "outcome": "MoO leaves", "after_fs": 149, "steps_calculated": 63, "highest_rise_of_the_group's_centre_Å": 4.98, "kinetic_energy_along_the_normal_eV": 3.39, "binding_that_remains_eV": 0.14, "spare_eV": 3.2, "drift_of_the_total_energy_%_of_the_kick": 0.3}], "the_slowest_flight_that_left": {"about": "In r²SCAN, after the kick of 12.67 eV. The rise, the kinetic energy and the pull are along the normal, for the centre of mass of the kicked atoms with any ligands that hung on them, less any that have broken away. Their moment is that within the PAW spheres, which hold only part of it.", "columns": ["fs", "rise_Å", "kinetic_energy_eV", "the_cell's_potential_energy_eV", "pull_back_eV_per_Å", "moment_μB"], "rows": [[12.83, 0.58, 10.42, 1.96, 5.44, 0.0], [25.31, 1.07, 8.13, 3.45, 3.75, 0.0], [38.89, 1.56, 6.56, 5.08, 3.3, 1.38], [54.33, 2.04, 4.64, 6.1, 4.63, 2.68], [74.77, 2.53, 2.38, 7.03, 3.57, 3.06], [101.77, 3.02, 1.69, 9.25, 1.48, 3.5], [137.79, 3.51, 0.43, 9.82, 3.49, 4.28], [195.32, 4.01, 0.44, 9.97, 2.7, 4.52]], "hardest_pull_eV_per_Å": 5.51, "at_a_rise_of_Å": 0.49, "as_Mo_comes_clear": {"angle_from_the_normal_deg": 30, "kinetic_energy_of_its_sideways_motion_eV": 0.14, "kinetic_energy_of_the_slab_eV": 2.07, "largest_move_of_an_atom_of_the_slab_Å": 2.05}}, "tests_of_the_method": {"The frozen removal energy in r²SCAN on a Γ-centred 3×3 mesh": {"eV": 11.57, "difference_eV": 0.09, "difference_%": 0.8}}, "structure": {"about": "In Å, with atoms counted from 0.", "cell": [[10.891, 0.0, 0.0], [-3.63, 10.268, 0.0], [0.0, 0.0, 21.8]], "symbols": ["Mo", "Mo", "Mo", "Mo", "Mo", "Mo", "Mo", "Mo", "Mo", "Mo", "Mo", "Mo", "Mo", "Mo", "Mo", "Mo", "Mo", "Mo", "Mo", "Mo", "Mo", "Mo", "Mo", "Mo", "Mo", "Mo", "Mo", "Mo", "Mo", "Mo", "Mo", "Mo", "Mo", "Mo", "Mo", "Mo", "Mo", "Mo", "Mo", "Mo", "Mo", "Mo", "Mo", "Mo", "Mo", "Mo", "Mo", "Mo", "Mo", "Mo", "Mo", "Mo", "Mo", "Mo", "Mo", "Mo", "Mo", "Mo", "Mo", "Mo", "Mo", "Mo", "Mo", "Mo", "O", "O", "O", "O", "O", "O", "O", "O"], "positions": [[0.908, 1.284, 2.0], [0.0, 3.851, 2.0], [-0.908, 6.418, 2.0], [-1.815, 8.985, 2.0], [3.63, 1.284, 2.0], [2.723, 3.851, 2.0], [1.815, 6.418, 2.0], [0.908, 8.985, 2.0], [6.353, 1.284, 2.0], [5.446, 3.851, 2.0], [4.538, 6.418, 2.0], [3.63, 8.985, 2.0], [9.076, 1.284, 2.0], [8.168, 3.851, 2.0], [7.261, 6.418, 2.0], [6.353, 8.985, 2.0], [1.815, 2.567, 4.223], [0.908, 5.134, 4.223], [0.0, 7.701, 4.223], [2.723, 0.0, 4.223], [4.538, 2.567, 4.223], [3.63, 5.134, 4.223], [2.723, 7.701, 4.223], [5.446, 0.0, 4.223], [7.261, 2.567, 4.223], [6.353, 5.134, 4.223], [5.446, 7.701, 4.223], [8.168, 0.0, 4.223], [-0.908, 2.567, 4.223], [-1.815, 5.134, 4.223], [-2.723, 7.701, 4.223], [0.0, 0.0, 4.223], [2.706, 3.873, 6.431], [1.796, 6.438, 6.433], [0.89, 9.007, 6.431], [3.611, 1.304, 6.433], [5.442, 3.86, 6.492], [4.536, 6.428, 6.492], [3.627, 8.994, 6.492], [6.351, 1.294, 6.492], [8.151, 3.873, 6.431], [7.242, 6.438, 6.433], [6.336, 9.007, 6.431], [9.057, 1.304, 6.433], [-0.004, 3.86, 6.492], [-0.91, 6.428, 6.492], [-1.819, 8.994, 6.492], [0.906, 1.294, 6.492], [3.508, 5.215, 8.633], [2.6, 7.783, 8.634], [5.323, 0.081, 8.633], [4.415, 2.649, 8.634], [6.392, 5.093, 8.713], [5.485, 7.661, 8.714], [4.577, 10.227, 8.713], [7.3, 2.527, 8.714], [8.954, 5.215, 8.634], [8.046, 7.784, 8.634], [10.769, 0.081, 8.634], [9.861, 2.649, 8.634], [0.947, 5.093, 8.713], [0.04, 7.661, 8.714], [-0.868, 10.228, 8.713], [1.855, 2.527, 8.714], [4.927, 6.048, 9.83], [4.019, 8.615, 9.831], [6.742, 0.914, 9.83], [5.834, 3.48, 9.831], [-0.519, 6.048, 9.83], [-1.426, 8.615, 9.83], [1.296, 0.914, 9.83], [0.389, 3.48, 9.831]], "held_atoms": [0, 1, 2, 3, 4, 5, 6, 7, 8, 9, 10, 11, 12, 13, 14, 15, 16, 17, 18, 19, 20, 21, 22, 23, 24, 25, 26, 27, 28, 29, 30, 31], "kicked_atoms": [52, 67], "direction_of_the_kick": [0, 0, 1], "moves_of_over_0.2_Å_by_the_end_of_the_trial_at_12.67_eV": {"Mo 48": [0.08, -0.32, -0.01], "Mo 51": [0.02, -0.17, -0.15], "Mo 52": [-0.51, -0.75, 4.87], "Mo 53": [0.03, -0.12, 0.2], "Mo 55": [-0.04, 0.17, 0.22], "Mo 56": [-0.1, 0.48, 0.14], "Mo 57": [0.1, 0.25, 0.05], "O 64": [0.5, -0.27, -0.24], "O 65": [0.23, 0.03, 0.06], "O 66": [-0.21, 0.04, 0.02], "O 67": [1.98, 0.37, 0.38]}}, "run_times": ["r²SCAN relaxation in VASP (72 atoms): 2,004 s on 32 vCPUs (AMD EPYC).", "single point in VASP (r²SCAN), 9 runs (70 to 72 atoms): 254 to 1,201 s each on 32 vCPUs (AMD EPYC, Intel Xeon).", "single points of a free atom or molecule in VASP, in several spin states (r²SCAN), 3 runs (1 to 2 atoms): 260 to 425 s each on 16 vCPUs (AMD EPYC).", "a leg of a r²SCAN trajectory in VASP, 26 runs (72 atoms): 1,534 to 9,233 s each on 32 vCPUs (AMD EPYC, Intel Xeon).", "single points in VASP (r²SCAN, r²SCAN+rVV10, PBEsol, RPBE), 2 runs (70 to 72 atoms): 415 to 462 s each on 32 vCPUs (AMD EPYC).", "single points of a free atom or molecule in VASP, in several spin states (r²SCAN, r²SCAN+rVV10, PBEsol, RPBE) (2 atoms): 471 s on 16 vCPUs (AMD EPYC).", "r²SCAN single point in VASP, with Bader's charges by critic2 (72 atoms): 345 s on 32 vCPUs (Intel Xeon)."]}